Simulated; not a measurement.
{"material": "amorphous SiO₂/largely crystalline HfO₂ with an oxide layer of 75% Rb and 25% U", "family": "dipole layers between amorphous silica and largely crystalline hafnia", "design": {"dopant": "Rb", "codopant": "U", "share": 25}, "added_cations_1e14_per_cm2": {"Rb": 5.44, "U": 1.81}, "method": "Learned potentials made this structure. NEP89 quenched the two films, and PET-MAD relaxed them, and then, with every mass set to 25 u, melted the middle of the stack at 5000 K, held it at 3200 K for 4.5 ps, cooled it to 1400 K in 9 ps and then to 100 K, and relaxed it. r²SCAN at 500 eV (PAW, Γ point, dipole correction) then relaxed it for up to 12 steps, towards 0.12 eV/Å. Atoms tagged 0 stayed where the potentials put them, and those tagged 2 moved as one body. The undoped stacks' and crystalline oxides' values were calculated beforehand in the DFT code, with the same PAW files. A threshold shift is the vacuum step of a blank, which is the same stack with a layer of HfO₂, less this stack's.", "check_against_measurements": "This method missed its check: for six elements, differences between mean shifts were 0.32 V off, where 0.25 was allowed and predicting no change gives 0.44. That supports a large change's direction, and not its size. The other quantities are unchecked. No measured shift was compared for Rb. No measured shift was compared for U.", "limits": "There is no silicon channel, gate metal or fixed charge, and the layer was put at the interface by hand. The potentials have no explicit long-range electrostatics. PET-MAD's energies favour large dipoles more than r²SCAN's do, so it probably exaggerates differences between layers. The slab's free faces can set its gap. The melt's height is fixed by an assumed volume for each oxide, which the added thickness mostly repeats.", "note": "This is one small glass. Its step scatters from glass to glass by 0.6 to 1.2 V, depending on the layer, so only the mean of many is a prediction. A state's shares are as the DFT code divides it among the atoms, and another division would give other shares.", "zero_of_the_shifts": "The blank only adds HfO₂ to HfO₂, which should shift nothing, yet its vacuum step lies 0.26 ± 0.05 V from that of the stack with no layer, for an unknown cause. So the zero of these shifts is unsure by about that much, and those from the blank were mostly more negative than the measured ones.", "threshold_shift_of_all_cells_V": {"mean": -1.321, "standard_error": 0.109, "cells": 113, "mean_from_the_stack_with_no_layer": -1.048}, "left_out_of_the_mean_because": "the gap was under 0.2 eV", "r2SCAN": {"vacuum_step_hafnia_less_silica_eV": -2.137, "slab_gap_eV": 0.067, "highest_filled_state_shares": {"O": 0.9, "Si": 0.06, "Hf": 0.0, "Rb": 0.01, "U": 0.03}, "lowest_empty_state_shares": {"O": 0.14, "Si": 0.0, "Hf": 0.01, "Rb": 0.0, "U": 0.85}, "threshold_shift_V": 0.457, "largest_force_left_eV_per_angstrom": 0.119, "dopants": {"Rb": {"effective_coordination_number": 6.36, "oxygen_bond_angstrom": 2.917, "share_of_its_oxygens_on_Si": 0.56, "share_of_its_oxygens_on_Hf": 0.54}, "U": {"effective_coordination_number": 4.7, "oxygen_bond_angstrom": 2.034, "share_of_its_oxygens_on_Si": 0.5, "share_of_its_oxygens_on_Hf": 0.4}}, "Si_O_Si_bridges": 40, "oxygens_on_one_Si": 15, "O_O_bonds": 0}, "structure_from_the_learned_potentials": {"cell_angstrom": [10.5, 10.5, 30.0], "elements": "O O Si O O Si O Si Si O O O Si O O O O O O O O O O Si O O O O O Si Si O Si Si O O O O Si O O O O Si Si O Si Si Si O O Si Si O Si O O O Si O O O Si O Si O O Si O O O Si O O Hf O O O Hf O Hf O O O O O O Hf O O Hf O O O O O Hf O Hf O Hf O Hf O Hf Hf O Hf Hf Hf O Hf O O Hf O O Hf O Hf O Hf O O O O O O O O Hf Hf O Hf O O O O Hf O Hf O O O O Rb O O O O Rb O U O U Rb O O Rb Rb Rb", "tags": "10111001000001111011110001100110010111100010001010000010110100100001101012122121121112211211112112221122221222212121212211221221111211122221121211111111111111111", "positions_angstrom": [[9.672, 10.115, 15.606], [4.267, 9.809, 8.917], [3.07, 10.408, 15.35], [5.418, 5.164, 12.645], [3.457, 1.11, 14.362], [1.011, 0.326, 6.87], [6.202, 9.382, 6.997], [8.14, 2.708, 13.328], [4.406, 6.244, 7.339], [1.91, 1.123, 5.768], [3.037, 5.492, 7.729], [6.726, 3.792, 5.309], [10.164, 8.204, 6.757], [1.228, 6.586, 9.995], [8.458, 1.252, 13.953], [4.024, 7.363, 12.653], [8.184, 2.673, 11.738], [7.624, 4.59, 7.727], [1.981, 0.428, 16.462], [6.702, 3.219, 13.895], [1.505, 2.846, 14.311], [2.285, 10.133, 10.849], [8.337, 10.475, 7.987], [10.288, 6.881, 9.299], [7.386, 8.302, 9.036], [1.992, 4.137, 9.547], [10.492, 3.645, 16.371], [5.408, 3.419, 7.591], [9.9, 5.67, 8.293], [4.903, 6.38, 11.671], [8.444, 0.672, 15.459], [10.489, 1.35, 7.575], [3.357, 1.663, 6.295], [0.249, 3.759, 14.724], [8.288, 2.269, 6.656], [9.401, 3.601, 13.849], [2.995, 2.423, 12.058], [7.213, 3.069, 18.87], [7.627, 7.855, 10.577], [9.252, 4.658, 5.805], [2.946, 2.609, 7.576], [0.332, 9.541, 6.144], [6.265, 6.952, 11.0], [2.288, 4.052, 7.904], [7.985, 3.82, 6.337], [8.599, 2.178, 9.291], [7.323, 2.347, 10.355], [4.647, 9.438, 7.376], [2.767, 10.063, 9.415], [0.233, 6.815, 6.122], [1.908, 10.267, 8.094], [6.268, 4.406, 8.58], [8.918, 1.454, 7.894], [4.84, 5.424, 5.973], [5.483, 4.326, 13.996], [10.433, 8.205, 8.371], [4.41, 9.97, 16.112], [6.592, 3.806, 10.014], [7.622, 9.087, 7.651], [9.073, 6.989, 10.4], [4.16, 0.255, 6.523], [5.475, 5.844, 8.547], [2.995, 2.517, 13.589], [4.175, 7.852, 7.129], [10.364, 5.351, 6.76], [8.543, 8.26, 6.598], [1.026, 4.237, 6.903], [2.244, 5.435, 10.602], [3.821, 5.877, 10.542], [4.233, 2.712, 5.379], [6.327, 1.17, 10.358], [5.255, 3.833, 5.994], [2.282, 9.125, 14.761], [6.669, 0.763, 24.631], [8.93, 3.326, 17.84], [6.672, 4.263, 24.64], [1.418, 0.761, 24.631], [7.838, 0.912, 20.629], [2.713, 9.504, 24.262], [9.918, 5.14, 18.786], [5.235, 5.986, 19.94], [9.439, 2.511, 22.872], [5.313, 0.8, 20.948], [7.168, 7.669, 16.198], [7.121, 6.274, 19.128], [9.11, 7.763, 24.683], [6.717, 6.01, 22.679], [1.341, 5.562, 19.858], [5.462, 4.225, 20.935], [6.714, 9.513, 22.674], [9.04, 6.997, 19.416], [6.311, 10.045, 18.599], [0.431, 7.512, 15.534], [3.158, 6.419, 15.359], [6.718, 2.52, 22.677], [5.09, 7.588, 17.73], [3.36, 6.63, 17.421], [1.466, 6.007, 22.679], [2.716, 2.507, 24.265], [6.67, 7.764, 24.632], [6.536, 9.6, 20.501], [3.215, 6.432, 19.672], [7.965, 9.51, 24.257], [4.186, 9.506, 22.872], [0.052, 0.761, 23.157], [7.966, 2.509, 24.261], [4.853, 5.164, 18.039], [7.966, 6.01, 24.264], [2.714, 6.005, 24.266], [0.051, 7.76, 23.158], [3.859, 7.757, 24.689], [6.466, 2.426, 20.583], [3.864, 4.255, 24.691], [10.009, 2.174, 19.171], [5.3, 7.757, 23.161], [0.207, 7.146, 20.526], [4.188, 6.008, 22.878], [9.504, 0.19, 19.805], [1.418, 7.757, 24.634], [0.055, 4.26, 23.162], [2.238, 3.645, 19.703], [6.052, 9.199, 16.847], [9.11, 0.758, 24.682], [9.437, 9.511, 22.866], [5.474, 7.874, 20.885], [3.858, 0.752, 24.684], [1.468, 2.517, 22.678], [5.832, 5.157, 15.341], [0.118, 4.303, 21.093], [7.043, 10.446, 15.656], [10.36, 5.85, 16.677], [5.305, 4.26, 23.165], [8.501, 1.842, 16.595], [0.914, 2.621, 20.609], [0.407, 0.645, 21.061], [4.191, 2.51, 22.878], [1.464, 9.508, 22.675], [9.114, 4.258, 24.685], [5.3, 0.758, 23.159], [8.438, 8.887, 20.077], [6.558, 5.999, 16.98], [1.421, 4.26, 24.639], [9.734, 7.567, 17.706], [9.438, 6.01, 22.875], [0.938, 7.785, 12.68], [2.576, 3.02, 17.071], [0.143, 10.065, 18.36], [7.754, 8.94, 11.694], [1.958, 5.326, 12.204], [8.36, 5.068, 16.774], [0.587, 1.976, 11.008], [2.251, 8.304, 17.607], [2.132, 6.983, 13.733], [4.078, 3.558, 14.327], [0.716, 9.197, 16.615], [5.177, 10.193, 12.136], [0.559, 5.344, 14.723], [1.598, 5.623, 17.748], [5.681, 2.232, 16.473], [8.648, 7.522, 13.69], [2.713, 9.259, 20.263]]}, "structure_after_r2SCAN": {"cell_angstrom": [10.5, 10.5, 30.0], "elements": "O O Si O O Si O Si Si O O O Si O O O O O O O O O O Si O O O O O Si Si O Si Si O O O O Si O O O O Si Si O Si Si Si O O Si Si O Si O O O Si O O O Si O Si O O Si O O O Si O O Hf O O O Hf O Hf O O O O O O Hf O O Hf O O O O O Hf O Hf O Hf O Hf O Hf Hf O Hf Hf Hf O Hf O O Hf O O Hf O Hf O Hf O O O O O O O O Hf Hf O Hf O O O O Hf O Hf O O O O Rb O O O O Rb O U O U Rb O O Rb Rb Rb", "tags": "10111001000001111011110001100110010111100010001010000010110100100001101012122121121112211211112112221122221222212121212211221221111211122221121211111111111111111", "positions_angstrom": [[10.017, 10.105, 15.333], [4.267, 9.809, 8.917], [3.251, 10.263, 15.184], [5.47, 5.015, 12.566], [3.493, 0.939, 14.133], [1.011, 0.326, 6.87], [6.202, 9.382, 6.997], [8.203, 2.603, 13.271], [4.406, 6.244, 7.339], [1.91, 1.123, 5.768], [3.037, 5.492, 7.729], [6.726, 3.792, 5.309], [10.164, 8.204, 6.757], [1.232, 6.566, 9.996], [8.494, 1.104, 13.804], [4.073, 7.196, 12.685], [8.275, 2.735, 11.696], [7.624, 4.59, 7.727], [2.302, 0.271, 16.427], [6.751, 3.065, 13.837], [1.57, 2.687, 14.233], [2.274, 9.992, 10.84], [8.337, 10.475, 7.987], [10.288, 6.881, 9.299], [7.386, 8.302, 9.036], [1.977, 4.113, 9.535], [10.637, 3.499, 16.337], [5.408, 3.419, 7.591], [9.9, 5.67, 8.293], [4.947, 6.264, 11.639], [8.671, 0.525, 15.306], [10.489, 1.35, 7.575], [3.357, 1.663, 6.295], [0.337, 3.606, 14.687], [8.288, 2.269, 6.656], [9.456, 3.447, 13.879], [2.98, 2.382, 11.91], [7.289, 2.831, 18.729], [7.633, 7.837, 10.57], [9.252, 4.658, 5.805], [2.946, 2.609, 7.576], [0.332, 9.541, 6.144], [6.287, 6.9, 10.993], [2.288, 4.052, 7.904], [7.985, 3.82, 6.337], [8.599, 2.178, 9.291], [7.346, 2.372, 10.365], [4.647, 9.438, 7.376], [2.762, 10.029, 9.407], [0.233, 6.815, 6.122], [1.908, 10.267, 8.094], [6.268, 4.406, 8.58], [8.918, 1.454, 7.894], [4.84, 5.424, 5.973], [5.527, 4.166, 13.91], [10.433, 8.205, 8.371], [4.673, 9.781, 15.735], [6.602, 3.817, 10.014], [7.622, 9.087, 7.651], [9.078, 6.977, 10.397], [4.16, 0.255, 6.523], [5.475, 5.844, 8.547], [3.031, 2.384, 13.441], [4.175, 7.852, 7.129], [10.364, 5.351, 6.76], [8.543, 8.26, 6.598], [1.026, 4.237, 6.903], [2.252, 5.402, 10.559], [3.835, 5.821, 10.517], [4.233, 2.712, 5.379], [6.358, 1.198, 10.471], [5.255, 3.833, 5.994], [2.375, 8.986, 14.685], [6.764, 0.505, 24.486], [9.033, 3.137, 17.751], [6.767, 4.004, 24.495], [1.513, 0.503, 24.486], [7.906, 0.679, 20.504], [2.808, 9.245, 24.117], [9.98, 4.941, 18.716], [5.319, 5.738, 19.869], [9.534, 2.253, 22.726], [5.378, 0.551, 20.804], [7.317, 7.419, 16.099], [7.186, 6.062, 19.038], [9.205, 7.505, 24.538], [6.812, 5.751, 22.534], [1.432, 5.359, 19.796], [5.539, 3.962, 20.824], [6.809, 9.255, 22.528], [9.116, 6.778, 19.339], [6.352, 9.801, 18.452], [0.503, 7.384, 15.473], [3.204, 6.206, 15.34], [6.813, 2.261, 22.532], [5.18, 7.399, 17.529], [3.439, 6.449, 17.358], [1.561, 5.749, 22.534], [2.811, 2.249, 24.12], [6.765, 7.506, 24.487], [6.617, 9.359, 20.345], [3.302, 6.235, 19.614], [8.06, 9.251, 24.112], [4.281, 9.247, 22.726], [0.147, 0.503, 23.012], [8.061, 2.251, 24.116], [4.919, 4.979, 17.98], [8.061, 5.752, 24.119], [2.809, 5.747, 24.121], [0.146, 7.502, 23.013], [3.954, 7.499, 24.544], [6.532, 2.173, 20.436], [3.959, 3.997, 24.546], [10.074, 1.971, 19.088], [5.395, 7.499, 23.016], [0.27, 6.935, 20.477], [4.283, 5.749, 22.733], [9.576, -0.015, 19.687], [1.512, 7.499, 24.489], [0.15, 4.002, 23.016], [2.342, 3.442, 19.568], [6.198, 8.962, 16.67], [9.205, 0.499, 24.537], [9.532, 9.253, 22.72], [5.557, 7.645, 20.764], [3.953, 0.494, 24.539], [1.563, 2.259, 22.533], [5.86, 4.97, 15.272], [0.224, 4.043, 20.962], [7.39, 10.144, 15.623], [10.43, 5.699, 16.617], [5.4, 4.001, 23.02], [8.67, 1.698, 16.434], [1.042, 2.383, 20.462], [0.509, 0.394, 20.913], [4.285, 2.252, 22.732], [1.559, 9.25, 22.53], [9.208, 4.0, 24.54], [5.394, 0.499, 23.014], [8.514, 8.681, 19.937], [6.639, 5.786, 16.89], [1.516, 4.002, 24.494], [9.836, 7.391, 17.665], [9.533, 5.752, 22.73], [1.0, 7.677, 12.691], [2.78, 2.952, 16.906], [0.128, 9.955, 18.134], [7.76, 8.924, 11.679], [1.992, 5.26, 12.172], [8.448, 4.871, 16.697], [0.537, 1.806, 10.964], [2.367, 8.169, 17.546], [2.183, 6.814, 13.709], [4.13, 3.379, 14.216], [0.906, 9.098, 16.484], [5.194, 10.043, 12.014], [0.637, 5.195, 14.669], [1.654, 5.49, 17.699], [5.839, 1.939, 16.31], [8.765, 7.557, 13.612], [2.86, 9.086, 20.144]]}, "run_times": ["melt and quench of 2 cells with the learned potential PET-MAD, 64 runs (161 atoms): 2,244 to 7,553 s each on 4 vCPUs (AMD EPYC, Intel Xeon).", "r²SCAN relaxation, 122 runs (161 atoms): 326 to 2,683 s each on 16 vCPUs (AMD EPYC, Intel Xeon).", "HSE06 single point, 2 runs (161 atoms): 611 to 837 s each on 16 vCPUs (AMD EPYC)."]}